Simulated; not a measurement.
{"formula": "Sc3ZnC", "space_group": "R-3c", "property": "relaxed structure and formation energy", "method": {"name": "r²SCAN", "program": "dft", "known_error": "On alloys and other crystals with few anions or none in our tests, it missed measured formation enthalpies by 0.05 eV per atom and volumes by 1.5% on average. Its competing phases and elements may have used any of our builds. Put on one zero, their energies agreed within 0.13 meV per atom in nine of ten, but about one magnetic run in fifty ended in another state."}, "notes": ["A learned potential took the relaxation's first steps, and DFT finished it. No distortion of lower symmetry was looked for, except any that an order of spins or orbitals brings, so the crystal may be unstable against one.", "The hull is built from a list of measured and predicted phases of these elements, in the same method. Most of those were relaxed by a learned potential and then loosely by DFT, which in a few left the potential's cell as it was.", "In our tests the cohesive energies of 22 transition metals missed by 0.4 eV per atom on average, and a compound carries its elements' errors in proportion.", "The states at the Fermi level are averaged over about 0.1 eV.", "The formation energy is relative to hcp Sc (ferromagnetic in r²SCAN, unlike the real metal; the moments lower that metal by about 40 meV per Sc atom), hcp Zn and graphite."], "values": {"formation_energy_eV_per_atom": -0.526, "energy_above_hull_meV_per_atom": 0, "cohesive_energy_eV_per_atom": 4.76, "band_gap_eV": 0.0, "states_at_fermi_level_per_eV_per_atom": 0.89, "unenhanced_sommerfeld_coefficient_mJ_per_K2_per_mol_of_atoms": 2.11, "density_g_per_cm3": 3.94, "volume_Å3_per_atom": 17.9, "magnetic_order": "none", "dimensions_of_bonding": 3, "is_polar": false, "nearest_neighbours_Å": {"Sc–C": 2.26, "Sc–Zn": 2.83}, "neighbours": {"Sc": "2 C at 2.26 Å (163° apart), 4 Zn (1 at 2.83, 2 at 3.18 and 1 at 3.48 Å) and 8 Sc (4 at 3.18 and 4 at 3.21 Å)", "Zn": "12 Sc (3 at 2.83, 6 at 3.18 and 3 at 3.48 Å)", "C": "6 Sc at 2.26 Å [CSc₆ octahedron]"}, "lowest_mixture_of_other_formulas": [{"formula": "Sc2C", "space_group": "R-3m", "share_of_atoms": 0.6, "formation_energy_eV_per_atom": -0.579, "structure_is_by_analogy": true}, {"formula": "ScZn", "space_group": "Pm-3m", "share_of_atoms": 0.4, "formation_energy_eV_per_atom": -0.407, "structure_is_from": "the Materials Project"}], "energy_above_that_mixture_meV_per_atom": -16}, "structure": {"cell": {"a": 6.318, "c": 15.538}, "sites": [["Sc", "18e", 0.4486, 0, 0.25], ["Zn", "6a", 0, 0, 0.25], ["C", "6b", 0, 0, 0]], "relaxed_in": "r²SCAN", "before_relaxation": {"source": "a calculated one from the Alexandria database", "space_group": "R-3c", "cell": {"a": 6.344, "c": 15.599}, "sites": [["Sc", "18e", 0.4492, 0, 0.25], ["Zn", "6a", 0, 0, 0.25], ["C", "6b", 0, 0, 0]]}}, "notes_on_the_results": {"notes": ["Another structure of this formula, one from OQMD in space group Imma, lies 2 meV per atom below the crystal, which counts as a tie, and has nearly the same volume.", "No lower state came from starting with parallel or opposed spins. The first, coarse run had moments, which died in the relaxation."]}, "run_times": {"relaxation_and_ground_state": ["The learned potential PET-MAD, first guess at the structure, which DFT may not use (10 atoms): 10 s on 4 vCPUs (AMD EPYC).", "r²SCAN single point, 7 runs (10 atoms): from 7 s (320 k-points, light settings) to 30 s (320 k-points, spin-polarised, light settings) on 4 vCPUs, summing to 2.2 min.", "r²SCAN single point, 4 runs (spin-polarised, light settings): from 10 s to 24 s (both of those: 10 atoms, 320 k-points) on 16 vCPUs, summing to 73 s.", "r²SCAN relaxation, 2 runs (10 atoms, 6×6×6 k-mesh, spin-polarised, 7 steps): 9 to 13 s each on 16 vCPUs (AMD EPYC).", "r²SCAN single point with band energies (10 atoms, 320 k-points, bands at 162 k-points): 10 s on 16 vCPUs (Intel Xeon).", "Together these used 37 vCPU-minutes."]}}